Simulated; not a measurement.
{"material": "amorphous Si₀.₇Zr₀.₃O₂ on GaN", "family": "amorphous insulators on GaN and silicon carbide", "design": {"channel": "GaN", "host": "Si", "guest": "Zr", "share": 0.3, "nitrogen": 0}, "what": "band alignment of amorphous Si₀.₇Zr₀.₃O₂ on GaN(0001)", "method": "The line-up is the mean of 10 stacks in r²SCAN, and the insulator's edges are the median of 6 vibrating cells in dielectric-dependent PBE0. All were quenched with the learned potential PET-MAD. The channel's edges are HSE06's, with spin–orbit coupling. The code is our DFT code, but for the channel's lattice and spin–orbit shift and the permittivity, which are VASP's. The interfaces are abrupt, with no interlayer. A stack has a gap if r²SCAN gives it over 0.3 eV at its one k-point. The others are averaged in, and the barriers are unsound if they are the majority. The optical permittivity is from r²SCAN in VASP.", "check_against_measurements": {"summary": "Barriers for holes were compared with 18 photoemission values from three groups, mostly of simple oxides on GaN. A change of insulator within one group's values was 0.63 eV off, against 1.03 eV for predicting no change, but among the metal oxides alone it was hardly better than predicting no change. Barriers for electrons failed the same check (1.6 eV off, no better than no change), and oxynitrides, the interface's own dipole and the other properties are unchecked.", "properties": {"barrier for holes": {"bar": "missed, with an error in a change of 0.63 eV, where 0.5 was allowed and predicting no change gives 1.03", "least_change_taken_as_resolved": "0.65 eV"}}, "failed": {"barrier for electrons": "an error in a change of 1.63 eV, against a bar of 0.50 and 1.60 for predicting no change"}}, "known_limit": "Against 12 measured cases on GaN and SiC, ten of this method's conduction edges were within about 0.8 eV, as often high as low. MgO's was about 3 eV too low, and that of an oxide of Al and Ti 1.5 eV too high. So a change in the barrier for electrons between insulators was no better than predicting none.", "caveats": ["By our own rule, a cell is partly crystallised if its cations' strongest Bragg peak is over half a perfect crystal's. Glassy ones have 0.15 to 0.4 of it, and some lie between.", "The hybrid's gaps of these glasses can miss those of real films by about 2 eV either way. Silica's is 9.9 eV against a measured 8.9 (Afanas'ev and Stesmans, 2000), and MgO's barriers on GaN are 2.3 eV for holes and 0.1 for electrons, against a measured 1.2 and 2.8 (Supardan and colleagues, 2019)."], "against_photoemission": "This very pair wasn't compared. In the check's SiO₂ on GaN, the barrier for holes is within 0.1 eV of the median of 2 series of measurements (whose values span 1.2 eV). This design may miss by another amount.", "percent_of_stacks_with_a_gap": 100.0, "channel_gap_ev": 3.154, "values": {"electron_barrier_ev": 3.168, "hole_barrier_ev": 1.869, "insulator_gap_ev": 8.191, "density_g_cm3": 2.932, "optical_permittivity": 2.623}, "standard_errors_of_sampling": {"electron_barrier_ev": 0.187, "hole_barrier_ev": 0.163, "insulator_gap_ev": 0.126, "density_g_cm3": 0.053, "optical_permittivity": 0.034}, "partly_crystallised_but_counted_with_the_rest": {"stacks": "0 of 10", "cells_of_the_glass": "0 of 6"}, "definitions": "The barrier for holes is the channel's valence edge less the insulator's, and that for electrons is the insulator's conduction edge less the channel's. By our own rule, the glass's valence edge passes over one filled level for every 20 anions, which in oxides usually puts it 0.2 to 0.7 eV under the highest, and with nitrogen can put it further. Its conduction edge passes over up to as many empty levels that are spread over fewer than ten atoms.", "run_times": ["r²SCAN and HSE06 on the channel's crystal in our DFT code (4 atoms): 11 s on 16 vCPUs (Intel Xeon).", "melt, quench and vibrations of the glass with PET-MAD, 6 runs (111 atoms): 1,100 to 2,789 s each on 4 vCPUs (AMD EPYC, Intel Xeon).", "r²SCAN relaxation of the glass in our DFT code, 6 runs (111 atoms): 137 to 367 s each on 16 vCPUs (AMD EPYC, Intel Xeon).", "levels of the glass in our DFT code, once with HSE06 and twice with dielectric-dependent PBE0, 6 runs (111 atoms): 236 to 490 s each on 16 vCPUs (AMD EPYC, Intel Xeon).", "melt and quench of the insulator on the channel with PET-MAD, 10 runs (297 atoms): 1,369 to 2,384 s each on 16 vCPUs (AMD EPYC, Intel Xeon).", "r²SCAN relaxation of the stack in our DFT code, 10 runs (387 atoms): 359 to 660 s each on 16 vCPUs (AMD EPYC, Intel Xeon)."]}